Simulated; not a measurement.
{"formula": "Cs2TlP", "space_group": "Imm2", "property": "Bader charges", "method": {"name": "r²SCAN+rVV10, with Bader's analysis of the density", "program": "our DFT code", "known_error": "In our tests on over 100 crystals, our DFT code's and VASP's mean charges of an element differed by 0.01 e in the median, and by about 0.3 e at most, in perchlorates, where our DFT code's match a calculation with all the electrons."}, "notes": ["A Bader charge is not an oxidation state: in a salt it's usually smaller, and in an alloy it also counts how the atoms share the space.", "Our own script averages the atoms' charges, and gives any maximum of the density on a bond between two like atoms of a non-metal or metalloid to those atoms.", "The values leave out spin–orbit coupling.", "The remaining notes are on the crystal's structure and ground state.", "Without spin–orbit coupling, a narrow gap in r²SCAN+rVV10 of a compound of Sb, Te, Hg or Tl can be too wide as well as too narrow."], "values": {"mean_charges_e": {"Cs": 0.69, "Tl": -0.12, "P": -1.26}, "mean_basin_volumes_Å3": {"Cs": 42.5, "Tl": 45.8, "P": 37.2}}, "structure": {"cell": {"a": 4.261, "b": 10.61, "c": 7.428}, "sites": [["Cs", "4d", 0, 0.1834, 0], ["Tl", "2a", 0, 0, 0.4996], ["P", "2b", 0, 0.5, 0.7716]], "relaxed_in": "r²SCAN+rVV10", "starting_structure": "a calculated one from the Alexandria database"}, "ground_state": {"method": "r²SCAN+rVV10", "program": "our DFT code", "energy_above_hull_meV_per_atom": 60, "magnetic_order": "none"}, "run_times": {"this_property": ["Our DFT code, r²SCAN+rVV10 single point with Bader charges (4 atoms, 288 k-points): 22 s on 4 vCPUs (Intel Xeon)."]}}